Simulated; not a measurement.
{"formula": "Ba3SrNb2O9", "space_group": "P-3m1", "property": "quasiparticle band gap", "method": {"name": "G₀W₀ from r²SCAN, without phonons or spin–orbit coupling, but for the values that name the coupling", "program": "dft", "known_error": "In our tests on 47 oxides of early transition metals, G₀W₀ from r²SCAN was nearly always too wide: by 0.3 eV on average against ten band gaps, and by 1.2 against 37 edges of absorption. With Ti, V or Cr that is probably partly because our basis is incomplete."}, "notes": ["For the gap with spin–orbit coupling, each band edge is moved as the coupling moves it in r²SCAN.", "Excitons absorb light below this gap: by some tens of meV in a covalent semiconductor, by up to several tenths of an eV in an oxide, and by 1 to 4 eV where molecular ions or separate groups, such as NO₂⁻ or VO₄³⁻, hold them.", "The DFT code gives the quasiparticle levels, and our own scripts extrapolate them in plane waves and k-points and interpolate them onto a denser mesh of k-points.", "The remaining notes are on the crystal's structure and ground state.", "A real form can lie above another if it is made at high pressure or temperature. DFT can also misrank two forms, as r²SCAN puts rutile above anatase, and hcp Co above bcc."], "caution": "Some of these results are doubtful; see the notes after them.", "structure": {"cell": {"a": 5.958, "c": 7.643}, "sites": [["Ba", "1a", 0, 0, 0], ["Ba", "2d", "1/3", "2/3", 0.2972], ["Sr", "1b", 0, 0, 0.5], ["Nb", "2d", "1/3", "2/3", 0.8322], ["O", "3e", 0.5, 0, 0], ["O", "6i", 0.1771, 0.8229, 0.7023]], "relaxed_in": "r²SCAN", "starting_structure": "a calculated one from the Materials Project"}, "values": {"band_gap_eV": 4.91, "gap_type": "indirect, but nearly direct", "valence_top_at": "A", "conduction_bottom_at": "Γ", "least_direct_gap_eV": 4.95, "least_direct_gap_at": "Γ", "numerical_error_eV": 0.08, "quasiparticle_weight_at_valence_top": 0.75, "quasiparticle_weight_at_conduction_bottom": 0.8, "gap_between_the_same_states_in_r²SCAN_eV": 3.46, "gap_between_the_same_states_with_bare_exchange_eV": 13.6, "band_gap_with_spin_orbit_eV": 4.9, "least_direct_gap_with_spin_orbit_eV": 4.94}, "ground_state": {"method": "r²SCAN", "program": "dft", "energy_above_hull_meV_per_atom": 8, "band_gap_eV": 3.46, "magnetic_order": "none"}, "notes_on_the_results": {"notes": ["Other k-points, in another valley or along a flat band, lie so near an edge in energy that whether the gap is direct is too close to tell. Taken at face value, the valence band is 0.04 eV lower at Γ than at A.", "On 36 k-points, with the screening and the empty bands cut off at 100 eV, G₀W₀'s gap is an unconverged 4.64 eV. Extrapolating the mesh, from 18 and 36 points, changes that by 0.00 eV. Extrapolating the basis, by runs with harder PAW files and cutoffs of up to 260 eV on a coarser mesh, and by a remainder that is fitted to higher cutoffs in small cells, changes it by +0.28 eV. The numerical error is about ±0.08 eV, mostly from the basis.", "Spin–orbit coupling changes r²SCAN's gap by under 0.02 eV.", "The remaining notes are on the crystal's structure and ground state.", "The crystal lies 8 meV per atom above another structure of this formula, a measured one (COD 2020161) in space group P6_3/m."]}, "run_times": {"this_property": ["G₀W₀@r²SCAN quasiparticle energies with their ground state, 4 runs (15 atoms): from 12 s (4 k-points, 594 bands, 100 eV screening cutoff) to 43 s (4 k-points, 1,191 bands, 165 eV screening cutoff) on 4 vCPUs (AMD EPYC), summing to 1.7 min.", "G₀W₀@r²SCAN quasiparticle energies with their ground state, 2 runs (15 atoms): 18 s (36 k-points, 594 bands, 100 eV screening cutoff) and 33 s (4 k-points, 2,297 bands, 260 eV screening cutoff) on 16 vCPUs (AMD EPYC).", "r²SCAN single point with band energies (15 atoms, 36 k-points, bands at 8 k-points): 8 s on 4 vCPUs (AMD EPYC).", "r²SCAN+SOC single point with band energies (15 atoms, 36 k-points, with a search for the band edges over many further k-points): 11 s on 16 vCPUs (AMD EPYC).", "Together these used 24 vCPU-minutes."]}}